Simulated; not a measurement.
{"formula": "Cu2ZnSnS4", "space_group": "I-42m", "property": "electronic permittivity and Born charges", "method": {"name": "HSE06 perturbation theory, with the ions held, on the structure from r²SCAN", "program": "dft", "known_error": "In our tests of HSE06 on 19 crystals without moments, the electronic permittivity was typically 2% from the measured one, and at worst 35% too low."}, "notes": ["The structure's stability wasn't tested in HSE06.", "The remaining notes are on the crystal's structure and ground state.", "The ground state's two gaps alone don't show whether spin–orbit coupling has inverted the bands.", "r²SCAN puts Cu's and Ag's filled d levels too high, so such a compound's gap is typically 0.6 to 1.1 eV too narrow, and can close."], "caution": "Some of these results are doubtful; see the notes after them.", "structure": {"cell": {"a": 5.404, "c": 10.857}, "sites": [["Cu", "4d", 0, 0.5, 0.25], ["Zn", "2a", 0, 0, 0], ["Sn", "2b", 0, 0, 0.5], ["S", "8i", 0.2425, 0.2425, 0.1328]], "relaxed_in": "r²SCAN", "starting_structure": "a calculated one from the Materials Project"}, "values": {"electronic_permittivity": null, "refractive_index": null, "principal_refractive_indices": null, "birefringence": null, "reflectance_below_the_gap": null, "electronic_polarisability_Å3_per_formula_unit": null, "electronic_permittivity_tensor": null, "born_charges_e": null}, "ground_state": {"method": "r²SCAN", "program": "dft", "energy_above_hull_meV_per_atom": 5, "magnetic_order": "none"}, "notes_on_the_results": {"notes": ["The numbers that follow are only as calculated, and are too unsure to count as results. The response to a field didn't converge with the k-points of our usual mesh, and no finer one was run.", "Electronic permittivity ε∞, with the ions held: 6.59 in the plane of a and b and 7.07 along c, with a mean of 6.75. Well below the gap and above the vibrations, the mean gives a refractive index of 2.598, and the birefringence is 0.092, with the higher index for a field along c.", "Born charges in e, as means over directions: Cu +0.78, Zn +2.10 (principal values +1.73, +2.29 and +2.29), Sn +3.16, S −1.71 (principal values −2.36, −1.59 and −1.17).", "Where the gap without exact exchange is narrow or closed, as it is here, HSE06's electronic permittivity can be far off.", "Spin–orbit coupling may invert the bands, and these values, which leave it out, could then be far off."]}, "run_times": {"this_property": ["HSE06 single point (8 atoms, 75 k-points): 34 s on 16 vCPUs (Intel Xeon).", "HSE06 DFPT permittivity and Born charges with their ground state (8 atoms, 75 k-points): 17 min on 16 vCPUs (AMD EPYC).", "Together these used 4.6 vCPU-hours."]}}